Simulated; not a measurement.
{"formula": "Mg2VNi9", "space_group": "P4/mmm", "property": "magnetic ground state among collinear orders", "method": {"name": "r²SCAN", "program": "dft", "known_error": "On metals of V to Ni other than oxides and halides in our tests, it told rightly whether a magnet has a net moment or is an antiferromagnet in 82 of 96, made strong magnets' net moments 14% too large on average, and gave moments to 13 of 22 that have no magnetic order. Its competing phases and elements may have used any of our builds. Put on one zero, their energies agreed within 0.13 meV per atom in nine of ten, but about one magnetic run in fifty ended in another state."}, "notes": ["The moments are spins alone, and a site's is that within a sphere whose radius is about 0.4 of its atom's shortest bond.", "A label such as Ni1 counts that element's sites, in the structure's order.", "Moments that are too large can reverse the polarisation's sign, as they do in iron.", "In our tests r²SCAN made most magnetic metals' net moments too large, a few by over half. A weak moment can be several times too large, and even a large one may not be real."], "caution": "Some of these results are doubtful; see the notes after them.", "structure": {"cell": {"a": 3.57, "c": 10.73}, "sites": [["Mg", "2g", 0, 0, 0.3305], ["V", "1a", 0, 0, 0], ["Ni", "1c", 0.5, 0.5, 0], ["Ni", "2e", 0, 0.5, 0.5], ["Ni", "2h", 0.5, 0.5, 0.3297], ["Ni", "4i", 0, 0.5, 0.1568]], "relaxed_in": "r²SCAN", "starting_structure": "a calculated one, made by putting other elements into a structure from the Materials Project or the Crystallography Open Database and relaxing it with the learned potential PET-OMat"}, "values": {"magnetic_order": "ferromagnetic", "kind_of_order_is_decided_in_this_method": false, "net_moment_μB_per_formula_unit": 2.3, "magnetisation_T": 0.2, "site_moments_μB": {"V": -0.24, "Ni1": 0.1, "Ni2": 0.59, "Ni3": 0.48, "Ni4": 0.21}, "spin_polarisation_at_fermi_level_percent": -66, "list_of_orders": [{"order": "parallel spins", "energy_meV_per_magnetic_atom": 0}, {"order": "spins opposed in none of the Ni2–Ni2 pairs at 2.52 Å, none of the Ni2–Ni3 pairs at 2.55 Å, all of the Ni4–Ni4 pairs at 3.37 Å and none of the Ni3–Ni3 pairs at 3.65 Å (no moment on V)", "energy_meV_per_magnetic_atom": 3.5}, {"order": "spins opposed in all of the Ni4–V pairs at 2.45 Å, none of the Ni4–Ni4 pairs at 3.37 Å and all of the Ni3–Ni3 pairs at 3.65 Å (0.3 to 0.5 μB on only 3/4 of the Ni)", "energy_meV_per_magnetic_atom": 44}]}, "ground_state": {"method": "r²SCAN", "program": "dft", "energy_above_hull_meV_per_atom": 39}, "notes_on_the_results": {"notes": ["By their coarse meshes of k-points, the list's energies can be several meV off.", "The polarisation is averaged over about 0.1 eV, and is negative since it favours the minority spin.", "The magnetic order is undecided, since the lowest states are too close to rank with confidence. One of them has opposed spins and no net moment, and the values are for another.", "This is the lowest state found from 18 collinear starts. The list's distances and energies, per magnetic atom, are from rougher runs with fewer k-points, on the structure relaxed from parallel spins. With the full k-points, and relaxed only where that promised a gain, the best other state lies 3.5 meV per magnetic atom higher. The list leaves out further states, from +48 up. The atoms that count as magnetic here are 4/9 of the Ni."]}}